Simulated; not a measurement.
{"formula": "KNa6Au4", "space_group": "P-6m2", "property": "orbital make-up of the electronic states", "method": {"name": "r²SCAN, with Löwdin's projections of the states", "program": "our DFT code", "known_error": "In our tests on 61 crystals, our DFT code and VASP agreed within 0.05 eV on a centre and 1 point on a share nine times in ten, but another choice of orbitals often changes a share by 10 to 60% of itself, and typically moves a centre by 0.1 eV, or by 0.3 for an early metal's d and 0.7 for a metal's p."}, "notes": ["Our DFT code projects the states on free atoms' orbitals, made orthogonal by Löwdin's method, and our own script averages over energy, so counts and shares are approximate.", "A shell's centre is the mean energy of the middle 80% of its filled states, over all its element's atoms, and its marks are the means around their 10% and 90% points. Its count includes its share of the bonds, so a formally empty shell has one too.", "Energies are from the Fermi level, and states are counted down to −12 eV, or −17 for K 3p. A shell may have gaps between its marks, so its centre is a mean and needn't be a level. Weight in a distant band can pull a mark far out, and the centre too.", "Densities of states are of both spins, and are converged to about 5%, except beside narrow peaks and in dips. Those at the Fermi level are averaged over about 0.1 eV, so beside a steep edge they take in its tail.", "The empty d shell of K isn't projected on, though those of Ca, Sr and Ba are. So the other atoms' figures take in part of that weight, and can read up to about a fifth higher than they would beside one of those three.", "These states are calculated without spin–orbit coupling, which would split Au 5d."], "caution": "Some of these results are doubtful; see the notes after them.", "structure": {"cell": {"a": 8.371, "c": 4.789}, "sites": [["K", "1a", 0, 0, 0], ["Na", "3j", 0.5337, 0.4663, 0], ["Na", "3k", 0.197, 0.803, 0.5], ["Au", "1c", "1/3", "2/3", 0], ["Au", "3k", 0.781, 0.219, 0.5]], "relaxed_in": "r²SCAN", "starting_structure": "a calculated one from the Alexandria database"}, "values": {"filled_shells": {"K 3p": {"electrons_per_atom": 6.0, "centre_eV": -15.8, "lower_mark_eV": -15.8, "upper_mark_eV": -15.8}, "Au 5d": {"electrons_per_atom": 9.9, "centre_eV": -4.17, "lower_mark_eV": -4.9, "upper_mark_eV": -3.5}}, "states_at_the_fermi_level_per_eV_per_atom": 0.39, "mean_states_per_eV_per_atom_in_ranges_from_the_fermi_level": {"−1.5 to 0 eV": 0.18, "−0.3 to 0 eV": 0.36, "0 to 0.3 eV": 0.31, "0 to 1.5 eV": 0.37}, "shares_at_the_fermi_level_percent": {"Au 5d": 3, "the rest": 97}, "states_at_the_fermi_level_per_eV_per_atom_of_its_element": {"Au 5d": 0.03}}, "ground_state": {"method": "r²SCAN", "program": "our DFT code", "energy_above_hull_meV_per_atom": 35, "magnetic_order": "none"}, "notes_on_the_results": {"notes": ["Within 1.5 eV of the Fermi level the density of states, per eV and atom and averaged over about 0.1 eV, is highest (0.45) at +0.55 eV. Unaveraged, it is under 0.002, as in a gap or a very light band, from about −1.82 to −1.22 eV.", "The rest of the states lies in shells that aren't named, such as most elements' outer s, or in no orbital, as between the atoms. At the Fermi level it is so large that the named shells are a poor description. Most metals' empty p shells aren't projected on, so their neighbours' counts and shares take in part of that weight."]}, "run_times": {"this_property": ["Our DFT code, r²SCAN single point with density of states (11 atoms, 200 k-points, 1,134-point k-mesh for the density of states): 35 s on 16 vCPUs (Intel Xeon)."]}}